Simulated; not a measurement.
{"formula": "PbC2O4", "space_group": "P-1", "property": "band gap", "method": {"name": "HSE06, without phonons or spin–orbit coupling, but for the values that name the coupling", "program": "dft"}, "notes": ["HSE06's band edges were sought on its k-mesh, at points where the ground state's bands lie at or near their edges, and where its own levels pointed to a narrower gap. So a place that symmetry doesn't fix is usually taken from those bands, and is only rough.", "The change that spin–orbit coupling makes to the gap is from HSE06 made self-consistent with it.", "Coordinates of k are in the reciprocal axes of the conventional cell."], "structure": {"cell": {"a": 5.426, "b": 5.559, "c": 6.874, "alpha": 70.61, "beta": 88.91, "gamma": 67.35}, "sites": [["Pb", "2i", 0.2301, 0.0882, 0.2426], ["C", "2i", 0.148, 0.4511, 0.5476], ["C", "2i", 0.375, 0.6238, 0.0041], ["O", "2i", 0.1975, 0.5886, 0.6403], ["O", "2i", 0.1831, 0.575, 0.0881], ["O", "2i", 0.3188, 0.2361, 0.5219], ["O", "2i", 0.3746, 0.8621, 0.925]], "relaxed_in": "r²SCAN+rVV10", "starting_structure": "a calculated one from the Materials Project"}, "values": {"band_gap_eV": 4.15, "gap_type": "indirect, but nearly direct", "valence_top_at": "near k = (0.62, 0.38, −0.01)", "conduction_bottom_at": "near k = (0.33, 0.44, −0.04)", "least_direct_gap_eV": 4.18, "least_direct_gap_at": "near k = (0.33, 0.48, 0.02)", "band_gap_with_spin_orbit_eV": 4.09, "least_direct_gap_with_spin_orbit_eV": 4.11}, "ground_state": {"method": "r²SCAN+rVV10", "program": "dft", "energy_above_hull_meV_per_atom": 70, "band_gap_eV": 3.11, "band_gap_with_spin_orbit_eV": 3.06, "magnetic_order": "none"}, "notes_on_the_results": {"notes": ["At their nearest, the two edges' k-points lie 0.21 Å⁻¹ apart."], "on_the_method": {"known_error": "In our tests on crystals other than halides to which it gave 4 to 6 eV, HSE06 missed 14 measured band gaps by 0.4 eV on average, nearly always too narrow, and 28 edges of absorption by as much, either way."}}, "run_times": {"this_property": ["HSE06 single point with band energies, 2 runs (14 atoms): 11 s (36 k-points, bands at 8 k-points) and 15 s (3×3×3 k-mesh, bands at 3 k-points) on 16 vCPUs (AMD EPYC).", "HSE06+SOC single point with band energies (14 atoms, 3×3×3 k-mesh, bands at 3 k-points): 55 s on 16 vCPUs (AMD EPYC).", "Together these used 22 vCPU-minutes."]}}